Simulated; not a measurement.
{"material": "amorphous SiO₂/largely crystalline HfO₂ with an oxide layer of 75% Be and 25% Ca", "family": "dipole layers between amorphous silica and largely crystalline hafnia", "design": {"dopant": "Be", "codopant": "Ca", "share": 25}, "added_cations_1e14_per_cm2": {"Be": 5.44, "Ca": 1.81}, "method": "Learned potentials made this structure. NEP89 quenched the two films, and PET-MAD relaxed them, and then, with every mass set to 25 u, melted the middle of the stack at 5000 K, held it at 3200 K for 4.5 ps, cooled it to 1400 K in 9 ps and then to 100 K, and relaxed it. r²SCAN at 500 eV (PAW, Γ point, dipole correction) then relaxed it for up to 12 steps, towards 0.12 eV/Å. Atoms tagged 0 stayed where the potentials put them, and those tagged 2 moved as one body. The undoped stacks' and crystalline oxides' values were calculated beforehand in the DFT code, with the same PAW files. A threshold shift is the vacuum step of a blank, which is the same stack with a layer of HfO₂, less this stack's.", "check_against_measurements": "This method missed its check: for six elements, differences between mean shifts were 0.32 V off, where 0.25 was allowed and predicting no change gives 0.44. That supports a large change's direction, and not its size. The other quantities are unchecked. No measured shift was compared for Be. No measured shift was compared for Ca.", "limits": "There is no silicon channel, gate metal or fixed charge, and the layer was put at the interface by hand. The potentials have no explicit long-range electrostatics. PET-MAD's energies favour large dipoles more than r²SCAN's do, so it probably exaggerates differences between layers. The slab's free faces can set its gap. The melt's height is fixed by an assumed volume for each oxide, which the added thickness mostly repeats.", "note": "This is one small glass. Its step scatters from glass to glass by 0.6 to 1.2 V, depending on the layer, so only the mean of many is a prediction. A state's shares are as the DFT code divides it among the atoms, and another division would give other shares.", "zero_of_the_shifts": "The blank only adds HfO₂ to HfO₂, which should shift nothing, yet its vacuum step lies 0.26 ± 0.05 V from that of the stack with no layer, for an unknown cause. So the zero of these shifts is unsure by about that much, and those from the blank were mostly more negative than the measured ones. This layer's mean shift is negative from the blank and positive from the stack with no layer, so the calculation doesn't show which way it moves a threshold.", "threshold_shift_of_all_cells_V": {"mean": -0.222, "standard_error": 0.069, "cells": 128, "mean_from_the_stack_with_no_layer": 0.042}, "r2SCAN": {"vacuum_step_hafnia_less_silica_eV": -0.503, "slab_gap_eV": 3.994, "highest_filled_state_shares": {"O": 0.94, "Si": 0.02, "Hf": 0.01, "Be": 0.02, "Ca": 0.0}, "lowest_empty_state_shares": {"O": 0.59, "Si": 0.39, "Hf": 0.0, "Be": 0.0, "Ca": 0.01}, "threshold_shift_V": -1.022, "largest_force_left_eV_per_angstrom": 0.117, "dopants": {"Be": {"effective_coordination_number": 3.17, "oxygen_bond_angstrom": 1.589, "share_of_its_oxygens_on_Si": 0.28, "share_of_its_oxygens_on_Hf": 0.78}, "Ca": {"effective_coordination_number": 4.58, "oxygen_bond_angstrom": 2.339, "share_of_its_oxygens_on_Si": 0.56, "share_of_its_oxygens_on_Hf": 0.56}}, "Si_O_Si_bridges": 43, "oxygens_on_one_Si": 9, "O_O_bonds": 0}, "structure_from_the_learned_potentials": {"cell_angstrom": [10.5, 10.5, 28.0], "elements": "O Si Si O O O Si O O O O Si O Si Si O Si Si O O O Si Si O O O O O O O O O Si O O O Si Si O O O Si O O O O Si O Si O Si O O O O Si O O Si Si O O Si Si O O Si O Si O O O Hf O O Hf O O Hf O O O Hf Hf Hf O O Hf O O Hf O O Hf O O O Hf O O O O O O Hf Hf O O O O O O O O O O O Hf Hf O O O O O O Hf Hf O O Hf O O Hf Hf Hf O O O O Hf O Hf Hf Hf Be O Be Ca O Be Be O O Ca O Be O O Be O", "tags": "1101111001111010111110111011011110010100000000110000011001111100100100001221221122211221221112221111111221112112122212211121221222112222211112211111111111111111", "positions_angstrom": [[1.294, 2.286, 9.627], [2.3, 8.543, 9.391], [0.545, 3.571, 8.939], [0.181, 2.653, 11.984], [0.253, 4.558, 10.192], [4.692, 7.286, 11.494], [4.412, 2.755, 11.466], [4.433, 6.752, 5.352], [5.133, 9.379, 5.848], [8.715, 9.2, 10.691], [4.866, 5.496, 9.527], [0.007, 4.278, 11.787], [6.605, 8.931, 12.468], [8.955, 9.348, 6.988], [5.203, 8.826, 11.643], [5.259, 4.156, 5.408], [2.252, 9.579, 12.119], [7.926, 5.346, 10.911], [1.556, 0.473, 11.637], [4.623, 1.69, 10.163], [8.884, 4.532, 11.959], [8.358, 6.497, 8.242], [5.3, 2.202, 14.283], [7.243, 5.259, 14.844], [2.825, 2.724, 11.758], [4.256, 7.725, 7.789], [8.669, 6.374, 9.858], [0.822, 5.054, 12.873], [6.817, 6.023, 8.166], [4.922, 5.927, 13.725], [6.8, 5.993, 11.829], [1.68, 8.646, 10.883], [4.71, 0.172, 9.458], [9.848, 2.943, 7.964], [9.446, 10.3, 8.202], [4.223, 1.077, 14.616], [4.066, 5.213, 5.786], [1.489, 1.994, 11.239], [5.896, 3.523, 7.818], [5.955, 1.586, 5.893], [10.474, 4.151, 5.675], [6.244, 3.152, 6.272], [1.408, 8.662, 8.025], [2.59, 8.597, 5.785], [10.284, 9.016, 6.063], [8.441, 7.936, 7.562], [5.195, 5.85, 12.169], [8.774, 10.202, 13.215], [6.064, 0.06, 6.506], [7.864, 3.404, 6.086], [1.165, 8.214, 6.492], [2.559, 4.74, 5.338], [1.379, 4.453, 7.841], [8.507, 1.326, 10.361], [5.427, 2.177, 12.595], [1.242, 4.994, 6.29], [0.971, 6.608, 6.321], [2.659, 6.922, 9.432], [8.239, 8.934, 12.314], [8.89, 10.474, 9.74], [5.653, 9.632, 10.282], [7.169, 4.2, 10.005], [9.262, 3.897, 6.75], [3.867, 6.323, 8.579], [3.285, 9.876, 9.297], [5.434, 0.229, 8.006], [4.122, 8.143, 6.191], [3.896, 9.659, 12.132], [6.134, 4.733, 8.879], [9.126, 5.378, 7.392], [7.634, 10.082, 6.349], [3.843, 5.244, 7.385], [0.852, 2.54, 16.612], [5.54, 7.596, 20.845], [5.539, 10.32, 20.652], [8.681, 6.495, 14.55], [9.039, 7.596, 20.844], [7.291, 5.11, 22.606], [9.543, 10.036, 15.149], [0.554, 8.827, 15.689], [9.042, 10.319, 20.652], [0.289, 2.669, 22.656], [9.039, 3.817, 22.233], [0.43, 7.168, 16.995], [5.501, 4.929, 18.515], [3.788, 5.111, 22.607], [9.038, 2.346, 20.844], [3.294, 4.523, 16.358], [3.789, 7.919, 22.658], [7.289, 2.668, 22.662], [8.951, 10.319, 18.577], [9.537, 8.474, 17.919], [8.947, 6.129, 17.014], [9.041, 9.066, 22.235], [0.29, 7.918, 22.658], [0.29, 10.361, 22.609], [0.323, 0.676, 18.893], [3.758, 7.655, 17.376], [7.174, 3.852, 18.247], [8.26, 8.182, 15.492], [5.091, 0.774, 16.994], [3.274, 9.331, 15.979], [8.856, 7.551, 12.823], [0.288, 5.111, 22.607], [2.04, 3.816, 22.233], [7.616, 7.72, 17.472], [3.844, 1.052, 19.112], [6.874, 1.984, 14.603], [7.289, 10.359, 22.609], [2.426, 1.353, 17.131], [7.2, 6.284, 18.942], [9.041, 5.07, 20.649], [5.701, 8.412, 17.182], [2.04, 10.319, 20.652], [5.54, 5.07, 20.65], [5.54, 2.345, 20.846], [7.278, 1.036, 18.991], [5.54, 3.817, 22.233], [7.289, 6.481, 21.133], [1.746, 8.368, 17.997], [0.061, 6.044, 15.139], [7.356, 9.037, 18.959], [2.04, 2.345, 20.844], [0.004, 1.254, 15.337], [3.79, 2.669, 22.659], [3.789, 1.23, 21.135], [8.921, 4.78, 18.48], [7.29, 7.918, 22.66], [2.039, 5.07, 20.65], [2.04, 9.066, 22.234], [0.375, 5.926, 18.889], [1.935, 4.039, 17.841], [0.289, 6.48, 21.132], [5.54, 9.067, 22.235], [0.288, 1.23, 21.134], [2.039, 7.597, 20.842], [3.789, 10.36, 22.61], [9.729, 3.22, 17.564], [3.88, 6.257, 18.993], [2.202, 10.28, 18.524], [8.429, 0.178, 16.665], [7.289, 1.231, 21.135], [3.789, 6.481, 21.132], [5.616, 10.073, 18.568], [0.933, 5.0, 14.393], [3.893, 9.074, 18.854], [2.001, 9.131, 15.053], [7.998, 1.906, 12.596], [4.431, 3.383, 17.738], [5.707, 5.098, 14.772], [3.985, 1.825, 17.737], [4.957, 5.787, 16.696], [4.721, 4.358, 11.596], [7.18, 2.11, 16.831], [4.832, 3.663, 14.961], [1.656, 4.984, 19.028], [1.66, 3.846, 15.237], [2.383, 6.377, 16.457], [4.155, 0.157, 15.808], [1.764, 9.208, 13.563]]}, "structure_after_r2SCAN": {"cell_angstrom": [10.5, 10.5, 28.0], "elements": "O Si Si O O O Si O O O O Si O Si Si O Si Si O O O Si Si O O O O O O O O O Si O O O Si Si O O O Si O O O O Si O Si O Si O O O O Si O O Si Si O O Si Si O O Si O Si O O O Hf O O Hf O O Hf O O O Hf Hf Hf O O Hf O O Hf O O Hf O O O Hf O O O O O O Hf Hf O O O O O O O O O O O Hf Hf O O O O O O Hf Hf O O Hf O O Hf Hf Hf O O O O Hf O Hf Hf Hf Be O Be Ca O Be Be O O Ca O Be O O Be O", "tags": "1101111001111010111110111011011110010100000000110000011001111100100100001221221122211221221112221111111221112112122212211121221222112222211112211111111111111111", "positions_angstrom": [[1.342, 2.34, 9.648], [2.276, 8.529, 9.385], [0.545, 3.571, 8.939], [0.187, 2.709, 11.964], [0.187, 4.591, 10.128], [4.632, 7.229, 11.525], [4.435, 2.699, 11.431], [4.433, 6.752, 5.352], [5.133, 9.379, 5.848], [8.56, 9.178, 10.58], [4.867, 5.497, 9.522], [0.06, 4.34, 11.727], [6.55, 8.862, 12.448], [8.955, 9.348, 6.988], [5.132, 8.774, 11.645], [5.259, 4.156, 5.408], [2.158, 9.572, 12.068], [7.929, 5.381, 10.919], [1.443, 0.452, 11.566], [4.581, 1.668, 10.098], [8.958, 4.668, 12.006], [8.358, 6.497, 8.242], [5.435, 2.039, 14.122], [7.31, 5.164, 14.68], [2.869, 2.59, 11.824], [4.256, 7.725, 7.789], [8.658, 6.402, 9.856], [1.046, 5.068, 12.692], [6.817, 6.023, 8.166], [4.889, 5.829, 13.74], [6.751, 5.947, 11.82], [1.601, 8.622, 10.849], [4.678, 0.146, 9.442], [9.848, 2.943, 7.964], [9.446, 10.3, 8.202], [4.392, 0.863, 14.398], [4.066, 5.213, 5.786], [1.494, 1.996, 11.252], [5.896, 3.523, 7.818], [5.955, 1.586, 5.893], [10.474, 4.151, 5.675], [6.244, 3.152, 6.272], [1.408, 8.662, 8.025], [2.59, 8.597, 5.785], [10.284, 9.016, 6.063], [8.441, 7.936, 7.562], [5.151, 5.785, 12.181], [8.804, 10.089, 13.067], [6.064, 0.06, 6.506], [7.864, 3.404, 6.086], [1.165, 8.214, 6.492], [2.559, 4.74, 5.338], [1.379, 4.453, 7.841], [8.661, 1.347, 10.37], [5.552, 2.116, 12.447], [1.242, 4.994, 6.29], [0.971, 6.608, 6.321], [2.654, 6.913, 9.426], [8.173, 8.853, 12.204], [8.907, 10.478, 9.728], [5.576, 9.585, 10.283], [7.204, 4.216, 9.997], [9.262, 3.897, 6.75], [3.867, 6.323, 8.579], [3.248, 9.865, 9.283], [5.434, 0.229, 8.006], [4.122, 8.143, 6.191], [3.798, 9.593, 12.109], [6.134, 4.733, 8.879], [9.126, 5.378, 7.392], [7.634, 10.082, 6.349], [3.843, 5.244, 7.385], [1.008, 2.31, 16.336], [5.698, 7.264, 20.596], [5.696, 9.987, 20.402], [8.8, 6.293, 14.29], [9.197, 7.263, 20.594], [7.449, 4.777, 22.357], [9.764, 9.816, 14.899], [0.714, 8.651, 15.65], [9.2, 9.986, 20.403], [0.447, 2.336, 22.407], [9.197, 3.484, 21.984], [0.575, 6.9, 16.808], [5.674, 4.611, 18.283], [3.946, 4.778, 22.357], [9.195, 2.013, 20.594], [3.434, 4.275, 16.137], [3.946, 7.586, 22.409], [7.447, 2.336, 22.412], [9.124, 9.984, 18.342], [9.666, 8.127, 17.749], [9.088, 5.822, 16.773], [9.199, 8.733, 21.986], [0.448, 7.585, 22.408], [0.448, 10.028, 22.359], [0.487, 0.352, 18.647], [3.921, 7.376, 17.154], [7.34, 3.537, 18.046], [8.461, 7.955, 15.28], [5.255, 0.511, 16.762], [3.399, 9.136, 15.79], [8.847, 7.46, 12.609], [0.446, 4.778, 22.357], [2.198, 3.483, 21.984], [7.748, 7.408, 17.221], [3.99, 0.747, 18.856], [7.006, 1.833, 14.456], [7.447, 10.026, 22.359], [2.567, 1.115, 16.876], [7.347, 5.975, 18.696], [9.199, 4.737, 20.4], [5.842, 8.133, 16.907], [2.198, 9.986, 20.402], [5.698, 4.738, 20.401], [5.698, 2.013, 20.596], [7.444, 0.709, 18.746], [5.698, 3.484, 21.984], [7.447, 6.148, 20.883], [1.929, 8.05, 17.821], [0.199, 5.897, 14.922], [7.49, 8.728, 18.688], [2.198, 2.012, 20.594], [0.143, 1.079, 15.022], [3.947, 2.336, 22.41], [3.947, 0.897, 20.885], [9.075, 4.492, 18.235], [7.448, 7.585, 22.411], [2.196, 4.737, 20.401], [2.198, 8.733, 21.985], [0.533, 5.616, 18.654], [2.076, 3.76, 17.602], [0.446, 6.148, 20.883], [5.698, 8.734, 21.986], [0.446, 0.897, 20.884], [2.197, 7.264, 20.592], [3.947, 10.027, 22.36], [9.874, 2.955, 17.274], [4.032, 5.933, 18.716], [2.362, 9.985, 18.264], [8.686, -0.074, 16.432], [7.446, 0.898, 20.885], [3.947, 6.148, 20.883], [5.769, 9.78, 18.318], [1.139, 4.908, 14.215], [4.06, 8.774, 18.629], [2.085, 8.995, 14.956], [8.242, 1.846, 12.591], [4.577, 3.099, 17.519], [5.756, 5.047, 14.804], [4.121, 1.551, 17.5], [5.174, 5.488, 16.432], [4.676, 4.312, 11.556], [7.38, 1.804, 16.658], [4.924, 3.468, 14.781], [1.82, 4.687, 18.797], [1.79, 3.668, 14.991], [2.549, 6.127, 16.196], [4.305, -0.059, 15.59], [1.616, 9.239, 13.513]]}, "run_times": ["melt and quench of 2 cells with the learned potential PET-MAD, 64 runs (160 atoms): 3,147 to 11,234 s each on 4 vCPUs (AMD EPYC, Intel Xeon).", "r²SCAN relaxation, 128 runs (160 atoms): 100 to 1,109 s each on 16 vCPUs (AMD EPYC, Intel Xeon).", "HSE06 single point, 4 runs (160 atoms): 388 to 697 s each on 16 vCPUs (AMD EPYC, Intel Xeon)."]}